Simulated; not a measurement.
{"formula": "LaAuZn2", "space_group": "Amm2", "property": "Mössbauer parameters", "of": {"nucleus": "197Au"}, "method": {"name": "r²SCAN", "program": "dft", "known_error": "Those of linear gold(I) were 11 to 38% too small, and those of square-planar gold(III) up to 1.9 mm/s off, most of all where the measured one is near zero."}, "notes": ["Spin–orbit coupling is left out, which can move the gradients at and beside Au. In our tests it moved some heavy elements' by next to nothing, and Bi's in Bi₂Se₃ by over half.", "The line was fitted to shifts from −1.47 to +2.45 mm/s, so one outside that range may be further off."], "values": {"sites": {"Au": {"isomer_shift_mm_per_s": null, "quadrupole_splitting_mm_per_s": 1.3, "Vzz_1e21_V_per_m2": 12.1, "asymmetry": 0.21, "Vzz_axis": "along b"}}}, "structure": {"cell": {"a": 6.964, "b": 4.509, "c": 10.47}, "sites": [["La", "2a", 0, 0, 0], ["La", "2b", 0.5, 0, 0.1694], ["Au", "4c", 0.2004, 0, 0.7074], ["Zn", "2a", 0, 0, 0.3005], ["Zn", "2b", 0.5, 0, 0.8784], ["Zn", "4c", 0.3155, 0, 0.4532]], "relaxed_in": "r²SCAN", "starting_structure": "a calculated one from the Alexandria database"}, "ground_state": {"method": "r²SCAN", "program": "dft", "energy_above_hull_meV_per_atom": 63, "magnetic_order": "none"}, "notes_on_the_results": {"notes": ["The parameters are for atoms at rest. Velocities are for the γ ray of 77.3 keV. The splitting has the sign of eQVzz, for the ground level's tabulated quadrupole moment Q of +547 mb (Stone, IAEA, INDC(NDS)-0833, 2021).", "At Au the isomer shift comes out as +4.62 mm/s.", "By Löwdin's projections in the DFT code, Au's d orbitals hold 9.65 electrons, and dxy + dx²−y² − (dxz + dyz)/2 − dz² is +0.01, with z along the axis of Vzz. These counts move charge from anions to cations, so they compare only between sites with like neighbours, and to about 0.03 electron. A positive imbalance makes Vzz more positive, but uneven p orbitals, which aren't counted, often outweigh it.", "The isomer shift is against a source in Pt, from the density at the nucleus by a straight line that is fitted to the measured shifts of 12 sites. It misses those by nearly a fifth of their range, so the shift isn't given as a value.", "The remaining notes are on the crystal's structure and ground state.", "Another structure of this formula, one from Alexandria in space group Cmcm, lies 44 meV per atom below the crystal."]}, "run_times": {"this_property": ["r²SCAN single point with electric field gradients (8 atoms, 2,304 k-points): 71 s on 4 vCPUs (Intel Xeon).", "r²SCAN single point with electric field gradients on a coarser k-mesh as a check (8 atoms, 1,080 k-points): 1.8 min on 4 vCPUs (Intel Xeon).", "r²SCAN single point (8 atoms, 576 k-points): 79 s on 4 vCPUs (Intel Xeon).", "Together these used 17 vCPU-minutes."]}}